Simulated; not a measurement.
{"formula": "(NH4)2Se2", "space_group": "Amm2", "property": "relaxed structure and formation energy", "method": {"name": "r²SCAN+rVV10", "program": "dft", "known_error": "On molecular and organic crystals with hydrogen in our tests, none with a Hubbard U, it put 14 formation energies 0.1 eV per atom below their measured enthalpies, and made volumes 5% too small, on average. Its competing phases and elements may have used any of our builds. Put on one zero, their energies agreed within 0.13 meV per atom in nine of ten, but about one magnetic run in fifty ended in another state."}, "notes": ["A learned potential took the relaxation's first steps, and DFT finished it. No distortion of lower symmetry was looked for, except any that an order of spins or orbitals brings, so the crystal may be unstable against one.", "The hull is built from a list of measured and predicted phases of these elements, in the same method. Most of those were relaxed by a learned potential and then loosely by DFT, which in a few left the potential's cell as it was.", "The formation energy leaves out zero-point energy, which matters with so much hydrogen, and in our tests those of compounds rich in N–H bonds lay 0.06 to 0.19 eV per atom below their measured enthalpies.", "The cohesive energy is relative to free atoms, and not to free molecules.", "A label such as N1 counts that element's sites, in the structure's order.", "Our list of phases has no other structure of this formula, so none was compared."], "caution": "Some of these results are doubtful; see the notes after them.", "values": {"formation_energy_eV_per_atom": -0.3, "energy_above_hull_meV_per_atom": 0, "cohesive_energy_eV_per_atom": 3.11, "band_gap_eV": 0.75, "gap_is_direct": false, "least_direct_gap_eV": 1.51, "density_g_per_cm3": 2.19, "volume_Å3_per_atom": 12.29, "magnetic_order": "none", "dimensions_of_bonding": 0, "is_polar": true, "nearest_neighbours_Å": {"N–H": 1.03, "Se–Se": 2.43}, "neighbours": {"N1 and N2": "4 H at 1.03 to 1.04 Å", "H1 and H2": "1 N at 1.03 to 1.04 Å, facing 1 Se at 2.43 to 2.44 Å (N–H···Se 138 to 148°)", "H3": "1 N at 1.03 Å, facing 2 Se at 2.51 Å (N–H···Se 149°)", "H4": "1 N at 1.03 Å, facing 2 Se at 2.79 Å (N–H···Se 143°)", "Se": "1 Se at 2.43 Å"}, "lowest_mixture_of_other_formulas": [{"formula": "(NH4)2Se5", "space_group": "P2_1/c", "share_of_atoms": 0.5, "formation_energy_eV_per_atom": -0.278, "structure_is_by_analogy": true}, {"formula": "NH3", "space_group": "P2_13", "share_of_atoms": 0.4, "formation_energy_eV_per_atom": -0.365, "structure_is_from": "the Materials Project"}, {"formula": "H2", "space_group": "I4/mmm", "share_of_atoms": 0.1, "formation_energy_eV_per_atom": -0.004, "structure_is_from": "the Materials Project"}], "energy_above_that_mixture_meV_per_atom": -15}, "structure": {"cell": {"a": 5.721, "b": 5.78, "c": 8.918}, "sites": [["N", "2a", 0, 0, 0], ["N", "2b", 0.5, 0, 0.3314], ["H", "4c", 0.1417, 0, 0.9283], ["H", "4c", 0.3567, 0, 0.403], ["H", "4d", 0, 0.1479, 0.0646], ["H", "4e", 0.5, 0.1468, 0.2661], ["Se", "4c", 0.2121, 0, 0.6587]], "relaxed_in": "r²SCAN+rVV10", "before_relaxation": {"source": "a calculated one from the Alexandria database", "space_group": "Amm2", "cell": {"a": 5.843, "b": 5.829, "c": 9.089}, "sites": [["N", "2a", 0, 0, 0], ["N", "2b", 0.5, 0, 0.3465], ["H", "4c", 0.1394, 0, 0.9284], ["H", "4c", 0.3583, 0, 0.418], ["H", "4d", 0, 0.1482, 0.064], ["H", "4e", 0.5, 0.1464, 0.2816], ["Se", "4c", 0.2093, 0, 0.6639]]}}, "notes_on_the_results": {"notes": ["The strongest bonds, judged by their lengths, form separate NH₄ and Se₂ groups, and the shortest contact between those is H–Se at 2.43 Å. Between atoms other than H it is N–Se at 3.28 Å.", "The formation energy is relative to N₂ molecules, H₂ molecules and trigonal Se.", "The relaxed crystal is itself among the listed phases, one from Alexandria.", "No moments survive from a start with parallel spins.", "The band gap is indirect, from Γ to the zone-boundary point k = (0.5, 0, 0). The least direct gap lies at the zone-boundary point k = (0.5, 0, 0). Here k is in the reciprocal axes of the conventional cell.", "In our tests on crystals of molecules, so narrow a gap in r²SCAN+rVV10 was typically 25 to 40% narrower than HSE06's, which may itself be too narrow."]}, "run_times": {"relaxation_and_ground_state": ["The learned potential PET-MAD, first guess at the structure, which DFT may not use (12 atoms): 15 s on 4 vCPUs (AMD EPYC).", "r²SCAN+rVV10 single point (12 atoms, 60 k-points, spin-polarised): 14 s on 4 vCPUs (Intel Xeon).", "r²SCAN+rVV10 relaxation, 2 runs (12 atoms): 8 s (7×7×7 k-mesh, 2 steps) and 16 s (128 k-points, 8 steps) on 16 vCPUs (Intel Xeon).", "r²SCAN+rVV10 single point with band energies (12 atoms, 144 k-points, bands at 155 k-points): 12 s on 16 vCPUs (Intel Xeon).", "r²SCAN+rVV10 single point with band energies, 2 runs (12 atoms, 144 k-points): 11 s (bands at 8 k-points) and 16 s (bands at 17 k-points) on 4 vCPUs (Intel Xeon).", "Together these used 13 vCPU-minutes."]}}